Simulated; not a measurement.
{"material": "amorphous SiO₂/largely crystalline HfO₂ with an oxide layer of 50% B and 50% Zr", "family": "dipole layers between amorphous silica and largely crystalline hafnia", "design": {"dopant": "B", "codopant": "Zr", "share": 50}, "added_cations_1e14_per_cm2": {"B": 3.63, "Zr": 3.63}, "method": "Learned potentials made this structure. NEP89 quenched the two films, and PET-MAD relaxed them, and then, with every mass set to 25 u, melted the middle of the stack at 5000 K, held it at 3200 K for 4.5 ps, cooled it to 1400 K in 9 ps and then to 100 K, and relaxed it. r²SCAN at 500 eV (PAW, Γ point, dipole correction) then relaxed it for up to 12 steps, towards 0.12 eV/Å. Atoms tagged 0 stayed where the potentials put them, and those tagged 2 moved as one body. The undoped stacks' and crystalline oxides' values were calculated beforehand in the DFT code, with the same PAW files. A threshold shift is the vacuum step of a blank, which is the same stack with a layer of HfO₂, less this stack's.", "check_against_measurements": "This method missed its check: for six elements, differences between mean shifts were 0.32 V off, where 0.25 was allowed and predicting no change gives 0.44. That supports a large change's direction, and not its size. The other quantities are unchecked. No measured shift was compared for B. No measured shift was compared for Zr.", "limits": "There is no silicon channel, gate metal or fixed charge, and the layer was put at the interface by hand. The potentials have no explicit long-range electrostatics. PET-MAD's energies favour large dipoles more than r²SCAN's do, so it probably exaggerates differences between layers. The slab's free faces can set its gap. The melt's height is fixed by an assumed volume for each oxide, which the added thickness mostly repeats.", "note": "This is one small glass. Its step scatters from glass to glass by 0.6 to 1.2 V, depending on the layer, so only the mean of many is a prediction. A state's shares are as the DFT code divides it among the atoms, and another division would give other shares.", "zero_of_the_shifts": "The blank only adds HfO₂ to HfO₂, which should shift nothing, yet its vacuum step lies 0.26 ± 0.05 V from that of the stack with no layer, for an unknown cause. So the zero of these shifts is unsure by about that much, and those from the blank were mostly more negative than the measured ones. This layer's mean shift is negative from the blank and positive from the stack with no layer, so the calculation doesn't show which way it moves a threshold.", "threshold_shift_of_all_cells_V": {"mean": -0.126, "standard_error": 0.064, "cells": 127, "mean_from_the_stack_with_no_layer": 0.138}, "r2SCAN": {"vacuum_step_hafnia_less_silica_eV": -0.885, "slab_gap_eV": 3.305, "highest_filled_state_shares": {"Si": 0.0, "O": 0.94, "Hf": 0.06, "B": 0.0, "Zr": 0.0}, "lowest_empty_state_shares": {"Si": 0.0, "O": 0.39, "Hf": 0.27, "B": 0.0, "Zr": 0.33}, "threshold_shift_V": -0.276, "largest_force_left_eV_per_angstrom": 0.023, "dopants": {"B": {"effective_coordination_number": 2.98, "oxygen_bond_angstrom": 1.371, "share_of_its_oxygens_on_Si": 0.45, "share_of_its_oxygens_on_Hf": 0.45}, "Zr": {"effective_coordination_number": 4.64, "oxygen_bond_angstrom": 2.042, "share_of_its_oxygens_on_Si": 0.11, "share_of_its_oxygens_on_Hf": 0.83}}, "Si_O_Si_bridges": 42, "oxygens_on_one_Si": 12, "O_O_bonds": 0}, "structure_from_the_learned_potentials": {"cell_angstrom": [10.5, 10.5, 29.0], "elements": "Si Si O O Si O Si O Si Si O O O O O O Si O O Si O O Si O O O O O Si O O O O Si O O Si Si O O Si O Si Si O O Si Si O O O O O O Si O O O O O O O Si O O Si O Si Si O O Si O O O O O O Hf O Hf O O O Hf O O O O O O O Hf O O Hf O O O Hf O Hf Hf Hf Hf O Hf O Hf Hf O Hf O O O O O Hf O O Hf Hf O O Hf Hf O O O O O O O O O Hf Hf O O O Hf O Hf Hf O B O Zr Zr O O O O B B O O O O O O O O Zr Zr B", "tags": "0101000011100001110111100100111111100110000111000101011000111001111011102221111221112111112212221111212212212112212121122121211112111222112111121111111111111111111111", "positions_angstrom": [[4.026, 0.804, 6.023], [7.809, 2.934, 12.118], [7.85, 9.579, 5.177], [8.341, 6.691, 9.524], [6.425, 9.243, 5.935], [7.815, 1.216, 8.391], [9.622, 6.257, 5.852], [5.628, 2.714, 8.671], [4.847, 7.706, 10.77], [1.828, 1.339, 11.024], [0.783, 4.858, 12.45], [0.784, 2.546, 5.332], [5.471, 4.987, 5.384], [0.204, 5.222, 5.152], [9.85, 6.064, 7.471], [6.182, 7.647, 9.879], [6.609, 1.709, 9.452], [1.992, 9.661, 9.102], [6.724, 6.075, 7.444], [6.811, 6.388, 9.039], [0.04, 4.5, 9.74], [3.998, 3.704, 10.271], [0.057, 3.978, 11.292], [9.876, 7.841, 5.506], [8.093, 5.905, 5.343], [4.556, 9.147, 11.418], [2.8, 4.302, 5.272], [1.184, 4.244, 7.345], [8.777, 8.084, 10.282], [5.57, 0.624, 10.097], [1.465, 6.505, 8.716], [2.087, 1.732, 9.455], [8.176, 1.814, 13.221], [4.873, 4.081, 8.949], [5.972, 5.11, 9.568], [3.598, 0.368, 7.557], [8.024, 10.09, 8.301], [2.351, 6.784, 10.013], [4.784, 6.586, 11.978], [4.524, 2.376, 5.867], [1.084, 0.961, 5.636], [5.212, 10.276, 5.551], [9.383, 9.387, 5.747], [3.182, 7.678, 15.623], [9.038, 3.909, 11.798], [3.3, 0.995, 11.654], [1.238, 4.073, 5.733], [2.177, 0.593, 8.346], [4.113, 4.438, 7.524], [5.699, 0.588, 12.762], [6.049, 7.687, 5.536], [3.81, 7.286, 9.597], [2.629, 0.649, 5.155], [8.05, 9.462, 9.78], [4.842, 6.354, 13.585], [6.734, 9.429, 7.537], [9.28, 9.691, 7.352], [1.032, 0.646, 7.223], [7.386, 2.36, 10.686], [0.846, 2.54, 11.487], [1.824, 7.907, 11.073], [10.432, 10.447, 5.054], [4.257, 4.004, 5.967], [2.888, 9.293, 15.342], [3.418, 6.868, 14.235], [1.093, 9.159, 10.341], [0.92, 10.489, 11.26], [0.467, 5.274, 8.365], [4.783, 0.258, 11.476], [8.735, 7.905, 11.884], [10.27, 8.447, 9.806], [6.55, 6.152, 5.85], [5.49, 9.866, 23.134], [7.956, 8.447, 21.791], [2.94, 9.99, 23.247], [9.072, 2.089, 19.219], [8.89, 10.204, 18.068], [0.196, 1.246, 21.147], [1.176, 3.245, 16.149], [10.463, 10.017, 23.29], [9.792, 1.443, 22.937], [4.404, 3.734, 18.652], [0.187, 8.193, 21.254], [4.601, 7.63, 16.399], [9.559, 4.78, 22.804], [8.578, 4.919, 18.48], [5.738, 2.664, 14.697], [1.818, 6.605, 19.449], [6.977, 6.936, 19.62], [0.077, 4.736, 21.031], [3.051, 6.647, 23.175], [7.98, 4.595, 21.62], [4.029, 0.03, 16.703], [0.555, 3.106, 23.084], [8.424, 6.473, 23.265], [6.711, 10.051, 21.564], [6.266, 8.956, 17.734], [6.746, 2.915, 19.314], [5.467, 5.099, 21.096], [2.762, 4.922, 18.602], [5.519, 1.391, 21.328], [4.923, 8.075, 18.967], [4.195, 8.329, 22.686], [1.885, 3.102, 21.558], [7.282, 1.318, 18.379], [2.708, 8.356, 21.271], [1.596, 10.053, 21.641], [0.617, 4.841, 17.563], [4.247, 1.143, 22.938], [10.487, 0.641, 18.782], [7.812, 7.273, 16.841], [9.617, 8.122, 22.842], [0.364, 6.532, 23.146], [5.27, 8.488, 20.917], [2.785, 4.894, 21.331], [5.505, 10.126, 15.419], [5.772, 1.833, 23.946], [6.184, 4.764, 19.045], [2.024, 7.203, 16.647], [8.642, 3.052, 23.646], [6.921, 6.421, 21.748], [10.123, 3.814, 19.15], [8.03, 0.963, 22.216], [5.357, 1.457, 17.348], [4.314, 5.03, 22.84], [6.411, 8.28, 15.725], [0.774, 9.887, 17.102], [4.421, 6.218, 18.809], [3.465, 9.268, 18.23], [3.471, 3.107, 23.009], [9.954, 7.5, 18.13], [7.833, 9.411, 14.593], [2.94, 4.207, 16.671], [5.543, 6.859, 23.122], [2.725, 1.238, 21.417], [1.678, 6.557, 21.577], [6.855, 0.831, 14.332], [7.045, 10.235, 19.622], [6.003, 4.386, 23.626], [1.7, 3.487, 19.561], [1.362, 8.196, 18.301], [6.193, 4.645, 17.003], [8.097, 8.374, 18.541], [6.832, 2.9, 22.706], [9.517, 6.56, 14.918], [5.778, 3.742, 13.816], [4.968, 4.803, 14.154], [9.209, 8.132, 13.779], [4.82, 3.381, 16.614], [2.476, 5.391, 10.74], [0.622, 2.195, 17.807], [1.251, 9.828, 19.596], [2.674, 1.383, 16.02], [1.823, 4.204, 13.087], [3.214, 4.356, 11.153], [10.328, 1.601, 15.331], [1.649, 3.744, 14.33], [6.576, 3.828, 12.728], [9.511, 3.658, 15.976], [3.019, 3.914, 12.432], [0.276, 9.251, 14.023], [8.02, 1.69, 16.176], [6.14, 7.142, 14.134], [9.366, 5.817, 16.782], [1.108, 10.477, 15.3], [9.194, 2.316, 15.805]]}, "structure_after_r2SCAN": {"cell_angstrom": [10.5, 10.5, 29.0], "elements": "Si Si O O Si O Si O Si Si O O O O O O Si O O Si O O Si O O O O O Si O O O O Si O O Si Si O O Si O Si Si O O Si Si O O O O O O Si O O O O O O O Si O O Si O Si Si O O Si O O O O O O Hf O Hf O O O Hf O O O O O O O Hf O O Hf O O O Hf O Hf Hf Hf Hf O Hf O Hf Hf O Hf O O O O O Hf O O Hf Hf O O Hf Hf O O O O O O O O O Hf Hf O O O Hf O Hf Hf O B O Zr Zr O O O O B B O O O O O O O O Zr Zr B", "tags": "0101000011100001110111100100111111100110000111000101011000111001111011102221111221112111112212221111212212212112212121122121211112111222112111121111111111111111111111", "positions_angstrom": [[4.026, 0.804, 6.023], [7.777, 3.106, 12.084], [7.85, 9.579, 5.177], [8.316, 6.723, 9.555], [6.425, 9.243, 5.935], [7.815, 1.216, 8.391], [9.622, 6.257, 5.852], [5.628, 2.714, 8.671], [4.834, 7.823, 10.736], [1.816, 1.387, 11.001], [0.835, 4.969, 12.349], [0.784, 2.546, 5.332], [5.471, 4.987, 5.384], [0.204, 5.222, 5.152], [9.85, 6.064, 7.471], [6.159, 7.698, 9.837], [6.638, 1.749, 9.456], [1.99, 9.676, 9.118], [6.724, 6.075, 7.444], [6.791, 6.417, 9.038], [0.042, 4.5, 9.724], [4.011, 3.663, 10.272], [0.062, 4.029, 11.283], [9.876, 7.841, 5.506], [8.093, 5.905, 5.343], [4.576, 9.25, 11.428], [2.8, 4.302, 5.272], [1.184, 4.244, 7.345], [8.763, 8.123, 10.3], [5.623, 0.672, 10.128], [1.452, 6.511, 8.73], [2.049, 1.756, 9.428], [8.14, 1.995, 13.19], [4.871, 4.078, 8.948], [5.927, 5.151, 9.567], [3.598, 0.368, 7.557], [8.024, 10.09, 8.301], [2.362, 6.839, 9.999], [4.77, 6.727, 11.959], [4.524, 2.376, 5.867], [1.084, 0.961, 5.636], [5.212, 10.276, 5.551], [9.383, 9.387, 5.747], [3.139, 8.015, 15.584], [9.047, 4.04, 11.796], [3.298, 1.074, 11.613], [1.238, 4.073, 5.733], [2.177, 0.593, 8.346], [4.113, 4.438, 7.524], [5.66, 0.759, 12.779], [6.049, 7.687, 5.536], [3.775, 7.448, 9.57], [2.629, 0.649, 5.155], [8.037, 9.493, 9.787], [4.811, 6.618, 13.577], [6.734, 9.429, 7.537], [9.28, 9.691, 7.352], [1.032, 0.646, 7.223], [7.392, 2.504, 10.65], [0.846, 2.588, 11.496], [1.798, 7.924, 11.082], [10.432, 10.447, 5.054], [4.257, 4.004, 5.967], [2.856, 9.629, 15.309], [3.39, 7.163, 14.212], [1.083, 9.189, 10.357], [0.919, 10.534, 11.256], [0.467, 5.274, 8.365], [4.79, 0.359, 11.489], [8.712, 8.02, 11.904], [10.255, 8.489, 9.821], [6.55, 6.152, 5.85], [5.487, 10.247, 23.112], [7.953, 8.828, 21.77], [2.937, 10.371, 23.225], [9.053, 2.453, 19.188], [8.861, 10.557, 18.054], [0.194, 1.645, 21.121], [1.16, 3.607, 16.156], [10.46, 10.399, 23.268], [9.789, 1.824, 22.916], [4.409, 4.109, 18.624], [0.176, 8.552, 21.232], [4.554, 7.963, 16.364], [9.556, 5.162, 22.783], [8.553, 5.258, 18.475], [5.721, 2.933, 14.681], [1.825, 6.986, 19.424], [6.978, 7.292, 19.607], [0.077, 5.105, 21.008], [3.048, 7.028, 23.153], [7.977, 4.976, 21.599], [3.997, 0.372, 16.701], [0.552, 3.487, 23.062], [8.422, 6.854, 23.243], [6.708, 10.432, 21.542], [6.228, 9.277, 17.721], [6.732, 3.274, 19.293], [5.469, 5.466, 21.069], [2.763, 5.299, 18.586], [5.516, 1.772, 21.307], [4.893, 8.438, 18.968], [4.192, 8.71, 22.664], [1.882, 3.483, 21.536], [7.256, 1.682, 18.352], [2.704, 8.738, 21.25], [1.593, 10.434, 21.619], [0.593, 5.212, 17.551], [4.244, 1.524, 22.916], [10.458, 1.0, 18.757], [7.789, 7.613, 16.831], [9.614, 8.503, 22.82], [0.362, 6.914, 23.124], [5.274, 8.855, 20.906], [2.782, 5.276, 21.309], [5.472, 10.43, 15.437], [5.769, 2.214, 23.924], [6.202, 5.129, 19.021], [1.983, 7.559, 16.62], [8.639, 3.434, 23.624], [6.918, 6.802, 21.726], [10.118, 4.17, 19.14], [8.027, 1.344, 22.194], [5.328, 1.8, 17.334], [4.311, 5.411, 22.818], [6.369, 8.574, 15.714], [0.74, 10.253, 17.088], [4.431, 6.582, 18.776], [3.43, 9.611, 18.213], [3.468, 3.488, 22.987], [9.92, 7.859, 18.121], [7.79, 9.693, 14.586], [2.924, 4.558, 16.663], [5.54, 7.24, 23.1], [2.722, 1.62, 21.395], [1.675, 6.938, 21.555], [6.812, 1.089, 14.341], [7.008, 10.601, 19.591], [6.0, 4.767, 23.604], [1.708, 3.867, 19.536], [1.323, 8.559, 18.278], [6.192, 4.991, 16.968], [8.067, 8.732, 18.529], [6.829, 3.281, 22.685], [9.502, 6.881, 14.916], [5.76, 3.988, 13.784], [4.972, 5.068, 14.134], [9.188, 8.43, 13.779], [4.808, 3.73, 16.605], [2.611, 5.445, 10.683], [0.618, 2.56, 17.805], [1.215, 10.189, 19.582], [2.646, 1.711, 16.012], [1.854, 4.347, 13.05], [3.271, 4.382, 11.141], [10.29, 1.953, 15.342], [1.649, 3.996, 14.317], [6.546, 4.022, 12.676], [9.472, 4.015, 15.971], [3.05, 3.991, 12.432], [0.231, 9.578, 14.047], [7.991, 2.043, 16.179], [6.087, 7.442, 14.116], [9.329, 6.162, 16.782], [1.081, 10.836, 15.286], [9.164, 2.673, 15.808]]}, "run_times": ["melt and quench of 2 cells with the learned potential PET-MAD, 64 runs (166 atoms): 2,030 to 6,661 s each on 4 vCPUs (AMD EPYC, Intel Xeon).", "r²SCAN relaxation, 127 runs (166 atoms): 93 to 760 s each on 16 vCPUs (AMD EPYC, Intel Xeon).", "HSE06 single point, 4 runs (166 atoms): 392 to 608 s each on 16 vCPUs (AMD EPYC)."]}